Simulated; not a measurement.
{"step": "SiClF2* → SiF2* + Cl*", "face": "TaSi₂(10-12)", "about": "Part of a network of reactions for the thermal atomic layer deposition of TaSi2 on itself. The slab was cut from the crystal at rev-vdW-DF2's lattice (a = 4.800, c = 6.586 Å), and is 7.6 Å thick, with its lowest 52% of atoms held and Si outermost. In rev-vdW-DF2 it had the lowest surface energy of 24 endings of 6 low-index faces that aren't polar, each in its smallest cell, at chemical potentials midway between those of the film's equilibria with its two neighbouring solids. In rev-vdW-DF2's tests of this slab with Cl, CO and an adatom, a finer k-mesh than the energies' moved an energy of adsorption by up to 0.009 eV (0.6%), a wider cell (where the site was the same) by 0.01 eV (0.7%), and more held layers by 0.06 eV (3.8%), where the percentages are of those energies' mean size.", "method": "Plane-wave PAW DFT in our DFT code. rev-vdW-DF2 made the structures and vibrations, from starts that learned potentials proposed, and r²SCAN+rVV10, optB88-vdW and RPBE are single points on those structures. optB88-vdW is close kin to rev-vdW-DF2, so their agreement shows little, and RPBE has no dispersion, so it binds large fragments too weakly. A star marks what is adsorbed. Each fragment is alone in its cell on a clean face, where a film that grows is crowded and rough. Energies are electronic, with no zero-point energy unless they say so. The slab is Ta27Si60, with its lowest 45 atoms held, in a cell of 1.53 nm² by 22.5 Å, with a dipole correction. Its k-mesh is 2×2 shifted for structures and 3×3 shifted for energies, which are extrapolated from a Gaussian smearing of 0.2 eV. Each energy had a search for lower electronic states. rev-vdW-DF2's also tested for a magnet, and the other methods have spin only where it found one. Wavenumbers are with the slab held still, so by the reduced mass the stretch of a bond to one of its atoms is too low, by up to about half where that atom is much the lighter. Reactants and products are each at their lowest found, and apart, from runs that aren't among those timed here. Atoms count as bonded within 1.22 times the sum of their covalent radii plus 0.1 Å, and hollows of different stacking aren't told apart.", "search": "The learned potential PET-MAD began 18 scans and 40 guesses with the bonds half made, and refined the lowest, which it also tried at 24 other places. Another learned potential climbed from 32 copies of the lowest tops. DFT tried 2 of the lowest paths, and a lower one may exist. Moves between sites and conformers are taken to be faster than the step. One calculator jumped between all these structures, which is the likely cause of any warning on its trajectory's energy.", "known_errors": ["Against 15 barriers of small molecules on Ru, Rh, Ir and NiAl, derived from measurements (three are those of functionals that match molecular beams, one of them RPBE), the mean absolute error was 0.41 eV (46% of the mean size) in rev-vdW-DF2, 0.50 (55%) in r²SCAN+rVV10, 0.35 (39%) in optB88-vdW and 0.16 (18%) in RPBE. On average rev-vdW-DF2 put the 7 from the gas 0.56 eV (77%) too low, the 5 splittings on the surface 0.29 eV (31%) too low and the 3 recombinations 0.28 eV (22%) too high. In rev-vdW-DF2, 29 differences between them of over 0.2 eV (0.87 on average) were 58% off, and 86% had the right sign. So rev-vdW-DF2 missed our pass mark (0.2 eV and 25%, with differences under 50% off and 85% right in sign). RPBE met it. Trends between faces are barely tested. No measured case had a halogen, a precursor or a large ligand, or was on Mo or a silicide.", "A random 162 steps were searched again on PET-MAD alone, about three times as hard and from another seed. In rev-vdW-DF2 its top was over 0.1 eV lower (about 14% of a typical barrier) in 24, and that much higher in 11. Only 10 of the lower ones were converged saddles that lead to the products, and those were at most 0.5 eV lower.", "As a test of the program alone, VASP made r²SCAN+rVV10 single points on the same structures for 1099 steps of smaller fragments without spin. Its barriers differed from our DFT code's by a mean 0.004 eV (0.6% of their mean size), and by at most 0.03."], "outcome": "The top is a saddle that was converged on DFT's forces, with a negative curvature along its mode. DFT relaxations from its two sides gave the structures before and after it. Those could stop at 0.05 eV/Å, so either may be a shelf and no true minimum.", "top_above_the_reactants_eV": {"r²SCAN+rVV10": 0.29, "optB88-vdW": 0.29, "RPBE": 0.45}, "reaction_energy_eV": {"rev-vdW-DF2": -0.13, "r²SCAN+rVV10": -0.16, "optB88-vdW": -0.07, "RPBE": 0.01, "range": "0.17 eV, of values near zero (0.09 eV without RPBE)", "signs": "too near zero to tell"}, "rates": {"about": "By transition-state theory, at kT/h over the highest in free energy of the top and the two sides, with no tunnelling, diffusion or count of equivalent paths. Where two fragments meet, a constant is per site, and is to be multiplied by both coverages. The adsorbate's atoms vibrate harmonically on a rigid slab, with imaginary modes and those under 50 cm⁻¹ raised to that, which understates the entropy of what is loosely bound.", "°C": [200, 300, 400], "forward": {"rev-vdW-DF2_zero_point_change_to_the_top_eV": -0.02, "rev-vdW-DF2_prefactor_over_the_top_at_300_°C_per_s": "1.8e+12", "log10_rate_constant_per_s": {"rev-vdW-DF2": [10.1, 10.5, 10.8], "r²SCAN+rVV10": [9.4, 9.9, 10.3], "optB88-vdW": [9.3, 9.9, 10.2], "RPBE": [7.7, 8.5, 9.1], "range": [2.4, 2.0, 1.7], "range_without_RPBE": [0.8, 0.6, 0.6]}}, "backward": {"rev-vdW-DF2_zero_point_change_to_the_top_eV": -0.01, "rev-vdW-DF2_prefactor_over_the_top_at_300_°C_per_s": "1.8e+12", "log10_rate_constant_per_s": {"rev-vdW-DF2": [8.6, 9.2, 9.7], "r²SCAN+rVV10": [7.6, 8.4, 9.0], "optB88-vdW": [8.5, 9.2, 9.7], "RPBE": [7.7, 8.5, 9.1], "range": [1.0, 0.8, 0.7], "range_without_RPBE": [1.0, 0.8, 0.7]}}}, "in_rev-vdW-DF2": {"apart": {"SiClF2*": "Si to 1 Ta", "Cl*": "Cl to 1 Si and 1 Ta", "SiF2*": "Si to 1 Si and 1 Ta"}, "along_the_path": {"before": {"eV_against_the_top_on_the_structures_mesh": -0.08, "parting_Si2–Cl4_Å": 2.26, "bonded": "Si to 1 Si and 1 Ta; Cl to 1 Ta"}, "top": {"eV_against_the_top_on_the_structures_mesh": 0.0, "parting_Si2–Cl4_Å": 2.52, "bonded": "Si to 1 Ta; Cl to 1 Si and 1 Ta"}, "after": {"eV_against_the_top_on_the_structures_mesh": -0.34, "parting_Si2–Cl4_Å": 4.08, "bonded": "Si to 1 Si and 1 Ta; Cl to 1 Si and 1 Ta"}}, "at_the_top": {"bonds_to_the_slab_Å": {"Si2–Ta(s)": [2.56], "Cl4–Si(s)": [2.54], "Cl4–Ta(s)": [2.66]}, "own_bonds_Å": {"F1–Si2": 1.61, "Si2–F3": 1.62, "Si2–Cl4": 2.52}, "bader_charge_e": -0.67, "bader_charges_e": {"F1": -0.86, "Si2": 1.66, "F3": -0.86, "Cl4": -0.62}, "work_function_eV": {"clean": 4.94, "with_it": 5.13}, "d_band_centre_of_the_bonded_atoms_when_clean_eV": 0.62, "wavenumbers_cm-1": "84i 61 71 108 136 175 176 184 266 367 801 819", "structure_Å": "F1 0.00 0.00 2.34; Si2 1.31 -0.10 1.39; F3 2.44 0.22 2.50; Cl4 1.71 -2.57 1.65; Ta(s) 1.49 0.27 -1.14; Ta(s) 2.89 -2.63 -0.74; Si(s) 0.52 -3.89 -0.16"}}, "run_times": ["a search for a fragment's poses with the learned potential PET-MAD (91 atoms): 725 s on 16 vCPUs (AMD EPYC).", "a search for a step's saddles with the learned potential PET-MAD (91 atoms): 517 s on 16 vCPUs (AMD EPYC).", "rev-vdW-DF2 search for a saddle and its ends in our DFT code, with the learned potential PET-MAD choosing the steps, 2 runs (91 atoms): 207 to 1,178 s each on 16 vCPUs (AMD EPYC).", "rev-vdW-DF2 relaxation of a slab in our DFT code (87 atoms): 36 s on 16 vCPUs (AMD EPYC).", "rev-vdW-DF2 single point on a slab in our DFT code, with a search for lower electronic states, 3 runs (87 to 91 atoms): 24 to 491 s each on 16 vCPUs (AMD EPYC, Intel Xeon).", "r²SCAN+rVV10 single point on a slab in our DFT code, with a search for lower electronic states, 2 runs (87 to 91 atoms): 109 to 220 s each on 16 vCPUs (AMD EPYC).", "optB88-vdW single point on a slab in our DFT code, with a search for lower electronic states, 2 runs (87 to 91 atoms): 45 to 79 s each on 16 vCPUs (AMD EPYC).", "RPBE single point on a slab in our DFT code, with a search for lower electronic states, 2 runs (87 to 91 atoms): 39 to 61 s each on 16 vCPUs (AMD EPYC).", "searches for saddles and their ends with a learned potential, and not DFT (91 atoms): 35 s on one shared H100.", "rev-vdW-DF2 force constants of an adsorbate by finite differences in our DFT code (91 atoms): 591 s on 16 vCPUs (AMD EPYC)."]}